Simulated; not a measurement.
{"formula": "BiMnSe3", "space_group": "P2_1/m", "property": "electric field gradients and quadrupole couplings", "method": {"name": "r²SCAN+rVV10", "program": "dft", "known_error": "In our tests on 74 crystals, none a known magnet or with a U, 83 quadrupole couplings lay typically 10% from the measured ones, but small ones can be far off, and in four salts with nearly degenerate d orbitals Fe's Mössbauer splittings were mostly 1.6 to 3 times too large."}, "notes": ["The gradients are for atoms at rest. Vzz is the tensor's principal value of largest size. A coupling is the size of eQVzz/h, for the isotope's tabulated quadrupole moment Q (Stone, IAEA, INDC(NDS)-0833, 2021, and for Bi arXiv:2503.19488). A site's number counts its element's sites in the structure's order. The gradients are calculated with harder PAW data than usual, which can change the gradients at elements other than Bi by about a tenth.", "Spin–orbit coupling is left out, which can move the gradients at and beside Bi. In our tests it moved some heavy elements' by next to nothing, and Bi's in Bi₂Se₃ by over half.", "The gradients are those of the magnetic state, whose order, uneven filling of the orbitals or slight distortion can give a site a gradient or an asymmetry that the structure's symmetry forbids. Where it makes a site's atoms differ, the largest is given. An NQR line leaves out the hyperfine field of that order, which would split it.", "The remaining notes are on the crystal's structure and ground state.", "Without a U, r²SCAN+rVV10 can turn an insulating sulfide or selenide with moments into a metal, as r²SCAN did GaV₄S₈ in our tests, though most such metals had no gap in HSE06 either.", "r²SCAN+rVV10 can give a metal moments that are too large, or that the real one lacks, and can choose the wrong order."], "caution": "Some of these results are doubtful; see the notes after them.", "values": {"sites": {"Bi": {"Vzz_1e21_V_per_m2": 5.04, "asymmetry": 0.73, "Vzz_axis": "at 51° to its shortest bond (to Se)", "isotope": "209Bi", "quadrupole_coupling_size_MHz": 51.4, "highest_NQR_line_MHz": 8.19}, "Mn": {"Vzz_1e21_V_per_m2": 0.95, "asymmetry": 0.97, "isotope": "55Mn", "quadrupole_coupling_size_MHz": 7.57, "highest_NQR_line_MHz": 2.01}, "Se1": {"Vzz_1e21_V_per_m2": 3.56, "asymmetry": 0.47}, "Se2": {"Vzz_1e21_V_per_m2": 3.29, "asymmetry": 0.94}, "Se3": {"Vzz_1e21_V_per_m2": -4.45, "asymmetry": 0.6}}}, "structure": {"cell": {"a": 6.379, "b": 3.922, "c": 10.142, "beta": 95.36}, "sites": [["Bi", "2e", 0.1635, 0.25, 0.1473], ["Mn", "2e", 0.2679, 0.25, 0.5122], ["Se", "2e", 0.553, 0.25, 0.356], ["Se", "2e", 0.7396, 0.25, 0.0385], ["Se", "2e", 0.9379, 0.25, 0.6337]], "relaxed_in": "r²SCAN+rVV10", "starting_structure": "a calculated one from the Alexandria database"}, "ground_state": {"method": "r²SCAN+rVV10", "program": "dft", "energy_above_hull_meV_per_atom": 62, "magnetic_order": "ferromagnetic"}, "notes_on_the_results": {"notes": ["By Löwdin's projections, Bi's p orbital along the axis of Vzz holds 0.76 electrons, and the two across it 0.79 each on average. These counts move charge from anions to cations, so they compare only between sites with like neighbours, and to about 0.03 electron. In our tests an imbalance of under 0.2 electron followed the gradient poorly.", "At Mn, Se1, Se2 and Se3, a coarser mesh of k-points may change the gradient by up to a quarter, or by 0.04 × 10²¹ V/m² where it is small.", "Where the asymmetry is near 1, Vzz's sign and axis say little."]}, "run_times": {"this_property": ["r²SCAN+rVV10 single point with electric field gradients (10 atoms, 1,666 k-points, spin-polarised, 800 eV cutoff): 3.7 min on 32 vCPUs (AMD EPYC).", "r²SCAN+rVV10 single point with electric field gradients (10 atoms, 720 k-points, spin-polarised, 800 eV cutoff): 5.3 min on 16 vCPUs (AMD EPYC).", "r²SCAN+rVV10 single point (10 atoms, 392 k-points, spin-polarised): 72 s on 16 vCPUs (AMD EPYC).", "Together these used 3.7 vCPU-hours."]}}